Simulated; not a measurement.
{"step": "SiHI2* → SiHI* + I*", "face": "MnP-type RhSi(011)", "about": "Part of a network of reactions for the thermal atomic layer deposition of RhSi on itself. The slab was cut from the crystal at rev-vdW-DF2's lattice (a = 5.570, b = 3.107, c = 6.393 Å), and is 7.0 Å thick, with its lowest 50% of atoms held and Si outermost. In rev-vdW-DF2 it had the lowest surface energy of 38 endings of 9 low-index faces that aren't polar, each in its smallest cell, at chemical potentials midway between those of the film's equilibria with its two neighbouring solids. In rev-vdW-DF2's tests of this slab with Cl, CO and an adatom, a finer k-mesh than the energies' moved an energy of adsorption by up to 0.02 eV (1.2%), and more held layers by 0.05 eV (3.8%), where the percentages are of those energies' mean size. The film is taken to be this form of the crystal, though it may grow in another, or be amorphous.", "method": "Plane-wave PAW DFT in our DFT code. rev-vdW-DF2 made the structures and vibrations, from starts that learned potentials proposed, and r²SCAN+rVV10, optB88-vdW and RPBE are single points on those structures. optB88-vdW is close kin to rev-vdW-DF2, so their agreement shows little, and RPBE has no dispersion, so it binds large fragments too weakly. A star marks what is adsorbed. Each fragment is alone in its cell on a clean face, where a film that grows is crowded and rough. Energies are electronic, with no zero-point energy unless they say so. The slab is Rh48Si48, with its lowest 48 atoms held, in a cell of 1.58 nm² by 22.5 Å, with a dipole correction. Its k-mesh is 2×2 shifted for structures and 2×2 shifted for energies, which are extrapolated from a Gaussian smearing of 0.2 eV. Each energy had a search for lower electronic states. rev-vdW-DF2's also tested for a magnet, and the other methods have spin only where it found one. Wavenumbers are with the slab held still, so by the reduced mass the stretch of a bond to one of its atoms is too low, by up to about half where that atom is much the lighter. Reactants and products are each at their lowest found, and apart, from runs that aren't among those timed here. Atoms count as bonded within 1.22 times the sum of their covalent radii plus 0.1 Å, and hollows of different stacking aren't told apart.", "search": "The learned potential PET-MAD began 18 scans and 40 guesses with the bonds half made, and refined the lowest, which it also tried at 24 other places. Another learned potential climbed from 32 copies of the lowest tops. DFT tried 3 of the lowest paths, and a lower one may exist. Moves between sites and conformers are taken to be faster than the step. One calculator jumped between all these structures, which is the likely cause of any warning on its trajectory's energy.", "known_errors": ["Against 15 barriers of small molecules on Ru, Rh, Ir and NiAl, derived from measurements (three are those of functionals that match molecular beams, one of them RPBE), the mean absolute error was 0.41 eV (46% of the mean size) in rev-vdW-DF2, 0.50 (55%) in r²SCAN+rVV10, 0.35 (39%) in optB88-vdW and 0.16 (18%) in RPBE. On average rev-vdW-DF2 put the 7 from the gas 0.56 eV (77%) too low, the 5 splittings on the surface 0.29 eV (31%) too low and the 3 recombinations 0.28 eV (22%) too high. In rev-vdW-DF2, 29 differences between them of over 0.2 eV (0.87 on average) were 58% off, and 86% had the right sign. So rev-vdW-DF2 missed our pass mark (0.2 eV and 25%, with differences under 50% off and 85% right in sign). RPBE met it. Trends between faces are barely tested. No measured case had a halogen, a precursor or a large ligand, or was on Mo or a silicide.", "A random 162 steps were searched again on PET-MAD alone, about three times as hard and from another seed. In rev-vdW-DF2 its top was over 0.1 eV lower (about 14% of a typical barrier) in 24, and that much higher in 11. Only 10 of the lower ones were converged saddles that lead to the products, and those were at most 0.5 eV lower.", "As a test of the program alone, VASP made r²SCAN+rVV10 single points on the same structures for 1099 steps of smaller fragments without spin. Its barriers differed from our DFT code's by a mean 0.004 eV (0.6% of their mean size), and by at most 0.03."], "outcome": "The top is a saddle that was converged on DFT's forces, with a negative curvature along its mode. DFT relaxations from its two sides gave the structures before and after it. Those could stop at 0.05 eV/Å, so either may be a shelf and no true minimum.", "top_above_the_reactants_eV": {"rev-vdW-DF2": 0.02, "r²SCAN+rVV10": 0.03, "optB88-vdW": 0.01, "RPBE": 0.07, "range": "0.06 eV, of values near zero (0.02 eV without RPBE)"}, "reaction_energy_eV": {"rev-vdW-DF2": -0.31, "r²SCAN+rVV10": -0.26, "optB88-vdW": -0.3, "RPBE": -0.16, "range": "0.15 eV, 58% of their mean size (0.05 eV without RPBE)", "signs": "agree"}, "rates": {"about": "By transition-state theory, at kT/h over the highest in free energy of the top and the two sides, with no tunnelling, diffusion or count of equivalent paths. Where two fragments meet, a constant is per site, and is to be multiplied by both coverages. The adsorbate's atoms vibrate harmonically on a rigid slab, with imaginary modes and those under 50 cm⁻¹ raised to that, which understates the entropy of what is loosely bound.", "°C": [200, 300, 400], "forward": {"rev-vdW-DF2_zero_point_change_to_the_top_eV": -0.01, "rev-vdW-DF2_prefactor_over_the_top_at_300_°C_per_s": "3.7e+12", "log10_rate_constant_per_s": {"rev-vdW-DF2": [12.4, 12.5, 12.5], "r²SCAN+rVV10": [12.3, 12.4, 12.4], "optB88-vdW": [12.5, 12.6, 12.6], "RPBE": [11.9, 12.1, 12.2], "range": [0.6, 0.5, 0.4], "range_without_RPBE": [0.2, 0.2, 0.2]}}, "backward": {"rev-vdW-DF2_zero_point_change_to_the_top_eV": -0.02, "rev-vdW-DF2_prefactor_over_the_top_at_300_°C_per_s": "2.5e+12", "log10_rate_constant_per_s": {"rev-vdW-DF2": [9.0, 9.6, 10.1], "r²SCAN+rVV10": [9.5, 10.0, 10.4], "optB88-vdW": [9.3, 9.8, 10.2], "RPBE": [10.2, 10.6, 10.9], "range": [1.2, 1.0, 0.8], "range_without_RPBE": [0.5, 0.4, 0.3]}}}, "in_rev-vdW-DF2": {"apart": {"SiHI2*": "Si to 2 Rh; H to 1 Rh; I to 1 Si", "I*": "I to 2 Rh and 1 Si", "SiHI*": "Si to 2 Rh; I to 1 Si"}, "along_the_path": {"before": {"eV_against_the_top_on_the_structures_mesh": -0.03, "parting_Si2–I4_Å": 2.65, "bonded": "Si to 2 Rh; H to 1 Rh; I to 1 Si"}, "top": {"eV_against_the_top_on_the_structures_mesh": 0.0, "parting_Si2–I4_Å": 2.71, "bonded": "Si to 2 Rh; I to 1 Si"}, "after": {"eV_against_the_top_on_the_structures_mesh": -0.26, "parting_Si2–I4_Å": 3.75, "bonded": "I to 1 Rh; Si to 2 Rh; I to 1 Si"}}, "at_the_top": {"bonds_to_the_slab_Å": {"Si2–Rh(s)": [2.31, 2.5], "I4–Si(s)": [2.74]}, "own_bonds_Å": {"I1–Si2": 2.52, "Si2–H3": 1.52, "Si2–I4": 2.71}, "bader_charge_e": 0.12, "bader_charges_e": {"I1": -0.43, "Si2": 1.48, "H3": -0.57, "I4": -0.36}, "work_function_eV": {"clean": 4.84, "with_it": 4.7}, "d_band_centre_of_the_bonded_atoms_when_clean_eV": -2.06, "largest_move_of_a_slab_atom_Å": 0.14, "wavenumbers_cm-1": "36i 28 32 50 76 100 173 254 335 446 623 1943", "structure_Å": "I1 0.00 0.00 2.60; Si2 -1.13 -1.87 1.35; H3 -0.46 -3.14 1.86; I4 -3.35 -2.45 2.79; Rh(s) -1.95 -1.25 -0.72; Rh(s) 0.10 -3.15 -0.40; Si(s) -3.95 -2.42 0.12"}}, "run_times": ["a search for a fragment's poses with the learned potential PET-MAD (100 atoms): 357 s on 16 vCPUs (AMD EPYC).", "a search for a step's saddles with the learned potential PET-MAD (100 atoms): 444 s on 16 vCPUs (AMD EPYC).", "rev-vdW-DF2 search for a saddle and its ends in our DFT code, with the learned potential PET-MAD choosing the steps (100 atoms): 749 s on 16 vCPUs (AMD EPYC).", "rev-vdW-DF2 relaxation of a slab in our DFT code (96 atoms): 34 s on 16 vCPUs (AMD EPYC).", "rev-vdW-DF2 single point on a slab in our DFT code, with a search for lower electronic states, 3 runs (96 to 100 atoms): 20 to 307 s each on 16 vCPUs (AMD EPYC, Intel Xeon).", "r²SCAN+rVV10 single point on a slab in our DFT code, with a search for lower electronic states, 2 runs (96 to 100 atoms): 98 to 145 s each on 16 vCPUs (AMD EPYC).", "optB88-vdW single point on a slab in our DFT code, with a search for lower electronic states, 2 runs (96 to 100 atoms): 34 to 68 s each on 16 vCPUs (AMD EPYC, Intel Xeon).", "RPBE single point on a slab in our DFT code, with a search for lower electronic states, 2 runs (96 to 100 atoms): 19 to 43 s each on 16 vCPUs (AMD EPYC, Intel Xeon).", "searches for saddles and their ends with a learned potential, and not DFT (100 atoms): 22 s on one shared H100.", "rev-vdW-DF2 force constants of an adsorbate by finite differences in our DFT code (100 atoms): 520 s on 16 vCPUs (Intel Xeon)."]}